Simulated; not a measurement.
{"formula": "NiRh6Al5", "space_group": "Cmmm", "property": "electric field gradients and quadrupole couplings", "method": {"name": "r²SCAN", "program": "our DFT code", "known_error": "In our tests on 74 crystals, none a known magnet or with a U, 83 quadrupole couplings lay typically 10% from the measured ones, but small ones can be far off, and in four salts with nearly degenerate d orbitals Fe's Mössbauer splittings were mostly 1.6 to 3 times too large."}, "notes": ["The gradients are for atoms at rest. Vzz is the tensor's principal value of largest size. A coupling is the size of eQVzz/h, for the isotope's tabulated quadrupole moment Q (Stone, IAEA, INDC(NDS)-0833, 2021). A site's number counts its element's sites in the structure's order.", "The gradient at Ni is less sure than the known error says. In our repeats of gradients over 0.3 × 10²¹ V/m² that passed our other checks, our DFT code's and VASP's sizes differed by over a quarter at 17 of 48 sites of Ni and 12 of 44 of Ir, against 4% of all others.", "The gradients are those of the magnetic state, whose order, uneven filling of the orbitals or slight distortion can give a site a gradient or an asymmetry that the structure's symmetry forbids. Where it makes a site's atoms differ, the largest is given. An NQR line leaves out the hyperfine field of that order, which would split it.", "The remaining notes are on the crystal's structure and ground state.", "r²SCAN can give a metal moments that are too large, or that the real one lacks, and can choose the wrong order."], "caution": "Some of these results are doubtful; see the notes after them.", "values": {"sites": {"Ni": {"Vzz_1e21_V_per_m2": -3.92, "asymmetry": 0.97, "isotope": "61Ni", "quadrupole_coupling_size_MHz": 15.3, "highest_NQR_line_MHz": 8.79}, "Rh1": {"Vzz_1e21_V_per_m2": 1.47, "asymmetry": 0.92}, "Rh2": {"Vzz_1e21_V_per_m2": -1.63, "asymmetry": 0.44}, "Al1": {"Vzz_1e21_V_per_m2": 0.45, "asymmetry": 0.46, "Vzz_axis": "along b", "isotope": "27Al", "quadrupole_coupling_size_MHz": 1.61, "highest_NQR_line_MHz": 0.465}, "Al2": {"Vzz_1e21_V_per_m2": 0.15, "asymmetry": 0.5, "Vzz_axis": "along c", "isotope": "27Al", "quadrupole_coupling_size_MHz": 0.548, "highest_NQR_line_MHz": 0.157}, "Al3": {"Vzz_1e21_V_per_m2": 0.21, "asymmetry": 0.79, "Vzz_axis": "along a", "isotope": "27Al", "quadrupole_coupling_size_MHz": 0.729, "highest_NQR_line_MHz": 0.2}}}, "structure": {"cell": {"a": 4.206, "b": 12.586, "c": 5.929}, "sites": [["Ni", "2a", 0, 0, 0], ["Rh", "4l", 0, 0.5, 0.2516], ["Rh", "8n", 0, 0.1677, 0.2506], ["Al", "2d", 0, 0, 0.5], ["Al", "4i", 0, 0.3362, 0], ["Al", "4j", 0, 0.3332, 0.5]], "relaxed_in": "r²SCAN", "starting_structure": "a guess, made by putting other elements into another crystal's structure, and relaxing or resizing it with learned potentials"}, "ground_state": {"method": "r²SCAN", "program": "our DFT code", "energy_above_hull_meV_per_atom": 0, "magnetic_order": "antiferromagnetic"}, "notes_on_the_results": {"notes": ["By Löwdin's projections, Al1's p orbital along the axis of Vzz holds 0.69 electrons, and the two across it 0.77 each on average; Al2's p orbital along the axis of Vzz holds 0.70 electrons, and the two across it 0.76 each on average; Al3's p orbital along the axis of Vzz holds 0.72 electrons, and the two across it 0.73 each on average. These counts move charge from anions to cations, so they compare only between sites with like neighbours, and to about 0.03 electron. In our tests an imbalance of under 0.2 electron followed the gradient poorly.", "At Ni, Rh1 and Rh2, a coarser mesh of k-points may change the gradient by up to a quarter, or by 0.04 × 10²¹ V/m² where it is small.", "Where the asymmetry is near 1, Vzz's sign and axis say little."]}, "run_times": {"this_property": ["Our DFT code, r²SCAN single point with electric field gradients, 2 runs (24 atoms, spin-polarised): 88 s (270 k-points) and 3.0 min (616 k-points) on 16 vCPUs (AMD EPYC).", "Our DFT code, r²SCAN single point (24 atoms, 270 k-points, spin-polarised): 86 s on 16 vCPUs (AMD EPYC).", "Together these used 94 vCPU-minutes."]}}